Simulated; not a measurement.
{"material": "amorphous Zn₇₆Sn₁₈Ga₆ oxide", "family": "amorphous oxide semiconductors", "design": {"base": "Zn", "second": "Ga", "second_percent": 6, "third": "Sn", "third_percent": 18, "fourth": null, "fourth_percent": 0}, "nominal_atomic_percent": {"Ga": 2.71, "O": 54.75, "Sn": 8.14, "Zn": 34.39}, "method": "One cell of this glass, which learned potentials quenched from the melt and DFT then relaxed. One cell's values scatter about the glass's. Springs kept the hot anions from pairing. So fast a quench leaves more disorder than a real glass has, and the composition may really crystallise or unmix. VASP then calculated the cells in r²SCAN+rVV10 at one k-point, without spin. A cell counts as relaxed if no force is over 0.15 eV/Å. A learned potential proposes how the ions follow a strain or a field, and directions in which it slides are pinned. That can leave one cell's modulus a fifth too high. The moduli are Voigt's averages, an upper bound. Neighbours are counted within 1.32 times the cation's usual distance to its three nearest anions, and their means are over the cations. The mean bond length averages each kind of bond's median. The formation energy is from the elements' crystals and molecules, whose runs had their own cutoff and k-meshes, with no correction. The electrons' responses are plain r²SCAN's. The spectrum is of independent electrons on a finer mesh, with the empty bands raised by HSE06's shift. Tauc's line is fitted where α is 30,000 to 200,000 per cm, and no gap is given where it ends well below the cells' lowest transitions. The index is at 633 nm, from ε∞ in a finite field, with that spectrum's dispersion.", "check_against_measurements": {"summary": "Against measurements on dense films and bulk glasses of oxides and oxynitrides, this method's mean error, and its root-mean-square error in a change, were: density 1% low and 5% (45 cases); Young's modulus 18% low and 21% (29 cases); index 1% high and 3% (34 cases); dielectric constant κ 3% low and 37% (76 cases); Tauc gap 13% low and 23% (31 cases, and 1 with no value). Over amorphous materials of all sorts, they were 1% high and 2% for 50 bond lengths, and 1% high and 13% for 53 coordination numbers. No formation energy or thermal conductivity was compared.", "properties": {"density": {"bar": "met", "least_change_taken_as_resolved": "12%"}, "Young's modulus": {"bar": "missed, with an error in a change of 21% (23% among films), against a bar of 11% and 64% for predicting no change", "least_change_taken_as_resolved": "26%"}, "refractive index": {"bar": "missed, with an error in a change of 4.1% among films, against a bar of 3.5% and 19% for predicting no change", "least_change_taken_as_resolved": "7%"}, "dielectric constant κ": {"bar": "missed, with an error in a change of 37% (45% among films), against a bar of 15% and 90% for predicting no change", "least_change_taken_as_resolved": "57%"}, "mean bond length": {"bar": "missed, with an error in a change of 2.7% among films, against a bar of 2% and 22% for predicting no change", "least_change_taken_as_resolved": "4%"}, "mean coordination number": {"bar": "missed, with an error in a change of 13% (15% among films), against a bar of 10% and 69% for predicting no change", "least_change_taken_as_resolved": "17%"}}}, "atoms_in_the_cell": {"Ga": 4, "O": 54, "Sn": 7, "Zn": 34}, "density_g_per_cm3": 5.891, "youngs_modulus_gpa": 103.75, "mean_coordination": 4.533, "mean_bond_length_angstrom": 1.997, "formation_energy_ev_per_atom": -1.673, "bulk_modulus_gpa": 115.526, "shear_modulus_gpa": 38.417, "failures": [], "structure_from_the_learned_potential": {"cubic_cell_side_angstrom": 10.603, "positions_angstrom": {"Ga": [[6.384, 3.746, 0.846], [4.182, 5.667, 3.321], [1.443, 2.878, 10.056], [10.242, 0.353, 6.827]], "O": [[4.799, 10.305, 2.535], [8.077, 4.236, 1.459], [2.69, 5.252, 2.33], [2.411, 6.16, 10.121], [0.567, 4.238, 9.069], [5.436, 6.535, 6.249], [1.714, 9.117, 9.846], [6.803, 0.023, 10.414], [2.671, 4.205, 6.844], [10.129, 7.06, 8.872], [7.714, 7.231, 0.97], [4.855, 8.196, 10.581], [1.409, 3.63, 4.616], [10.02, 4.917, 3.384], [5.435, 3.476, 7.249], [6.268, 9.365, 5.45], [4.092, 0.567, 9.85], [6.115, 0.653, 7.738], [9.642, 8.572, 3.109], [6.315, 2.891, 9.802], [5.074, 7.275, 3.075], [0.395, 0.129, 1.74], [7.693, 6.412, 3.785], [8.973, 0.044, 8.155], [0.084, 2.133, 6.41], [0.791, 7.185, 4.685], [8.393, 7.557, 6.305], [2.266, 8.229, 2.015], [2.069, 6.829, 7.254], [1.007, 9.741, 7.086], [3.208, 3.419, 9.787], [4.217, 9.144, 7.755], [3.281, 1.187, 7.119], [3.514, 9.131, 5.132], [0.941, 1.317, 9.28], [3.293, 6.051, 4.92], [3.179, 2.051, 2.468], [5.156, 4.264, 4.109], [9.482, 9.224, 0.134], [10.547, 6.599, 1.285], [5.254, 5.152, 1.17], [0.806, 3.308, 1.103], [8.203, 2.771, 7.816], [10.253, 4.872, 6.32], [9.772, 2.036, 3.313], [7.943, 3.343, 5.123], [5.911, 2.257, 1.86], [8.834, 1.714, 0.15], [9.11, 10.424, 5.445], [7.017, 8.593, 8.541], [7.883, 10.515, 2.754], [1.121, 0.043, 4.346], [7.721, 5.782, 8.609], [5.482, 1.32, 5.007]], "Sn": [[4.648, 10.496, 6.272], [7.665, 1.307, 9.08], [9.846, 10.598, 3.547], [1.526, 5.543, 5.706], [9.921, 3.409, 4.767], [8.839, 5.974, 2.134], [5.426, 9.637, 9.325]], "Zn": [[1.828, 3.519, 2.703], [6.256, 10.457, 3.795], [6.839, 4.187, 8.391], [9.596, 2.916, 1.536], [4.521, 4.717, 6.093], [3.756, 8.823, 3.115], [6.728, 2.318, 6.267], [6.279, 7.531, 4.715], [2.45, 5.125, 8.506], [6.658, 6.982, 7.576], [4.468, 2.296, 8.649], [1.296, 6.677, 2.766], [2.067, 2.406, 6.231], [2.975, 7.943, 0.109], [0.596, 8.817, 1.047], [3.746, 7.576, 6.457], [8.53, 7.924, 9.647], [9.4, 7.562, 4.719], [4.41, 0.964, 1.118], [0.981, 8.179, 8.298], [0.407, 5.874, 10.173], [7.854, 9.456, 6.781], [8.315, 8.962, 1.645], [7.372, 1.09, 1.362], [3.452, 4.863, 0.511], [9.245, 6.167, 7.411], [1.961, 0.65, 2.734], [5.798, 7.073, 1.193], [10.294, 0.348, 10.394], [1.54, 9.027, 5.315], [7.023, 4.703, 4.274], [10.018, 3.383, 7.842], [2.369, 0.038, 8.717], [4.799, 2.397, 3.519]]}}, "structure_relaxed_by_dft": {"cubic_cell_side_angstrom": 10.576, "positions_angstrom": {"Ga": [[6.364, 3.742, 0.852], [4.177, 5.652, 3.299], [1.441, 2.863, 10.012], [10.229, 0.351, 6.817]], "O": [[4.776, 10.283, 2.522], [8.063, 4.242, 1.442], [2.673, 5.231, 2.323], [2.41, 6.149, 10.095], [0.567, 4.236, 9.036], [5.434, 6.499, 6.22], [1.685, 9.116, 9.846], [6.777, 0.02, 10.403], [2.671, 4.195, 6.824], [10.106, 7.045, 8.855], [7.689, 7.211, 0.964], [4.825, 8.165, 10.542], [1.418, 3.616, 4.605], [10.012, 4.908, 3.373], [5.424, 3.46, 7.228], [6.253, 9.343, 5.44], [4.073, 0.564, 9.817], [6.096, 0.646, 7.722], [9.619, 8.544, 3.084], [6.29, 2.879, 9.779], [5.072, 7.268, 3.064], [0.405, 0.123, 1.735], [7.686, 6.409, 3.79], [8.944, 0.037, 8.132], [0.084, 2.129, 6.384], [0.769, 7.171, 4.689], [8.374, 7.545, 6.311], [2.252, 8.202, 2.029], [2.067, 6.815, 7.241], [1.022, 9.711, 7.081], [3.21, 3.407, 9.752], [4.186, 9.122, 7.736], [3.271, 1.188, 7.089], [3.506, 9.11, 5.12], [0.921, 1.316, 9.207], [3.271, 6.065, 4.889], [3.174, 2.044, 2.449], [5.141, 4.251, 4.107], [9.434, 9.207, 0.131], [10.525, 6.597, 1.281], [5.228, 5.145, 1.191], [0.807, 3.307, 1.087], [8.176, 2.759, 7.794], [10.227, 4.856, 6.3], [9.741, 2.031, 3.297], [7.926, 3.329, 5.102], [5.9, 2.252, 1.87], [8.822, 1.707, 0.143], [9.101, 10.385, 5.424], [6.983, 8.571, 8.521], [7.865, 10.493, 2.759], [1.129, 0.045, 4.341], [7.712, 5.767, 8.602], [5.465, 1.319, 4.996]], "Sn": [[4.63, 10.47, 6.251], [7.644, 1.299, 9.065], [9.833, 10.571, 3.528], [1.521, 5.532, 5.695], [9.902, 3.394, 4.755], [8.821, 5.975, 2.135], [5.403, 9.609, 9.303]], "Zn": [[1.819, 3.495, 2.693], [6.238, 10.439, 3.781], [6.819, 4.179, 8.371], [9.571, 2.917, 1.524], [4.507, 4.695, 6.071], [3.741, 8.799, 3.118], [6.724, 2.301, 6.25], [6.257, 7.524, 4.692], [2.458, 5.122, 8.481], [6.658, 6.963, 7.539], [4.458, 2.288, 8.613], [1.288, 6.64, 2.777], [2.071, 2.4, 6.194], [2.946, 7.934, 0.128], [0.552, 8.76, 1.075], [3.751, 7.551, 6.447], [8.501, 7.899, 9.614], [9.358, 7.555, 4.713], [4.404, 0.982, 1.102], [0.988, 8.155, 8.297], [0.404, 5.853, 10.152], [7.833, 9.446, 6.768], [8.26, 8.952, 1.632], [7.367, 1.099, 1.368], [3.432, 4.838, 0.515], [9.239, 6.141, 7.396], [1.994, 0.604, 2.72], [5.779, 7.067, 1.183], [10.293, 0.325, 10.354], [1.534, 8.986, 5.301], [7.005, 4.7, 4.275], [9.992, 3.36, 7.829], [2.363, 0.027, 8.671], [4.774, 2.39, 3.518]]}}, "run_times": ["melt and quench on the learned potential PET-MAD-S 1.6 (with VASP's single points, to correct its pressure), 6 runs (97 to 102 atoms): 1,746 to 4,226 s each on 16 vCPUs (AMD EPYC, Intel Xeon).", "r²SCAN+rVV10 relaxation in VASP, 6 runs (97 to 102 atoms): 731 to 1,684 s each on 16 vCPUs (AMD EPYC, Intel Xeon).", "r²SCAN response to a field in VASP, 4 runs (97 to 102 atoms): 1,563 to 4,820 s each on 16 vCPUs (AMD EPYC, Intel Xeon).", "r²SCAN+rVV10 force constants in VASP, 4 runs (97 to 102 atoms): 1,995 to 2,542 s each on 16 vCPUs (AMD EPYC, Intel Xeon).", "r²SCAN+rVV10 elastic constants in VASP, 6 runs (97 to 102 atoms): 2,395 to 10,507 s each on 16 vCPUs (AMD EPYC, Intel Xeon).", "HSE06 levels in VASP, 4 runs (97 to 102 atoms): 241 to 380 s each on 16 vCPUs (AMD EPYC, Intel Xeon).", "r²SCAN optical spectrum in VASP, 4 runs (97 to 102 atoms): 2,074 to 2,831 s each on 16 vCPUs (AMD EPYC)."]}